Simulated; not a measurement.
{"series": "the reactions of one O vacancy (at O211, a vacancy of O) in a stack of amorphous Al₂O₃ on β-Ga₂O₃(-201), by the reagent", "what_changes": "the reagent", "about": "These values are gathered from the members' own records, and the series may have further members that aren't given here. A pair of members is compared in the methods that have both. The methods disagree on it if two put it in opposite orders, each by more than any stated margin, and it's otherwise too close to tell if one is within that margin. Signs are counted likewise. A percentage is null where the mean size is within the margin. Agreement between methods doesn't show that they're right.", "quantities": [{"quantity": "the barrier from the start, in eV", "methods_and_checks": ["Plane-wave PAW DFT, with waves that fade out about a cutoff of 510 eV and end at 561, the one k-point (¼, ¼, ¼) and 0.01 eV of Gaussian smearing. A learned potential proposed each route, and r²SCAN and HSE06 each relaxed its ends and its elastic band, unless a member's note says otherwise. The other hybrids are single points on HSE06's path, and the other functionals on r²SCAN's. Each member has its own lowest route, so the partner atoms can differ, as well as what the series changes. A route has a start and an end. Each is this route's own local minimum, with the reactants or the products side by side, and their lowest form can lie well under it. Against 10 measured activation energies of H₂'s reaction with dangling bonds and of the H's loss, with zero-point terms, HSE06 was 0.35 eV off on average (16% of their size). That missed our marks, but beat predicting no change between like cases. The others' mean misses were: HISS 0.36 eV (17%), r²SCAN 0.39 eV (18%). At the Si and Ge of a channel, its barriers counted from H₂ in the gas were on average 0.33 eV too low (21%), and its energies to free an H atom 0.48 eV too high (18%). Some of the measured barriers count from H₂ dissolved in the oxide, which could move that first error by 0.1 eV (6%) either way. Those are all in Si, SiGe, SiC or SiO₂, and no other material's, passivant's or step's energy was checked. On amorphous Al₂O₃ on β-Ga₂O₃(-201): The Al₂O₃ has partly ordered, following the crystal, with its O in five planes, so it is no true glass, though its band edges are taken as the glass's."], "members": [{"member": "H that leaves", "note": "The step is H in the O vacancy → the vacancy + H on a nearby anion, in a cell of charge +1. In r²SCAN another route's start, with the reactants placed otherwise, lies 0.08 eV under this one's, so the barrier from there is that much higher.", "HSE06": 2.83, "HISS": 3.0, "r²SCAN": 3.02}, {"member": "a proton that strips its H", "note": "The step is H in the O vacancy + H on a nearby anion → the vacancy + H₂, in a cell of charge +2.", "HSE06": 0.17, "HISS": 0.18, "r²SCAN": 0.13}], "agreement": {"margin": 0.05, "all methods": {"on_each_member's_sign": {"agree": 2, "disagree": 0}, "on_each_pair's_order": {"agree": 1, "disagree": 0}}, "HISS against HSE06": {"on_each_member's_sign": {"agree": 2, "disagree": 0}, "on_each_pair's_order": {"agree": 1, "disagree": 0}, "mean_difference": 0.09, "mean_absolute_difference_as_percent_of_the_mean_size": 6.0, "mean_absolute_difference_in_changes_between_members_as_percent_of_their_mean_size": 6.0}, "r²SCAN against HSE06": {"on_each_member's_sign": {"agree": 2, "disagree": 0}, "on_each_pair's_order": {"agree": 1, "disagree": 0}, "mean_difference": 0.075, "mean_absolute_difference_as_percent_of_the_mean_size": 7.7, "mean_absolute_difference_in_changes_between_members_as_percent_of_their_mean_size": 8.6}}}, {"quantity": "the reverse barrier, in eV", "methods_and_checks": ["Plane-wave PAW DFT, with waves that fade out about a cutoff of 510 eV and end at 561, the one k-point (¼, ¼, ¼) and 0.01 eV of Gaussian smearing. A learned potential proposed each route, and r²SCAN and HSE06 each relaxed its ends and its elastic band, unless a member's note says otherwise. The other hybrids are single points on HSE06's path, and the other functionals on r²SCAN's. Each member has its own lowest route, so the partner atoms can differ, as well as what the series changes. A route has a start and an end. Each is this route's own local minimum, with the reactants or the products side by side, and their lowest form can lie well under it. Against 10 measured activation energies of H₂'s reaction with dangling bonds and of the H's loss, with zero-point terms, HSE06 was 0.35 eV off on average (16% of their size). That missed our marks, but beat predicting no change between like cases. The others' mean misses were: HISS 0.36 eV (17%), r²SCAN 0.39 eV (18%). At the Si and Ge of a channel, its barriers counted from H₂ in the gas were on average 0.33 eV too low (21%), and its energies to free an H atom 0.48 eV too high (18%). Some of the measured barriers count from H₂ dissolved in the oxide, which could move that first error by 0.1 eV (6%) either way. Those are all in Si, SiGe, SiC or SiO₂, and no other material's, passivant's or step's energy was checked. On amorphous Al₂O₃ on β-Ga₂O₃(-201): The Al₂O₃ has partly ordered, following the crystal, with its O in five planes, so it is no true glass, though its band edges are taken as the glass's."], "members": [{"member": "H that leaves", "note": "The step is H in the O vacancy → the vacancy + H on a nearby anion, in a cell of charge +1. In r²SCAN another route's start, with the reactants placed otherwise, lies 0.08 eV under this one's, so the barrier from there is that much higher.", "HSE06": 0.18, "HISS": 0.17, "r²SCAN": 0.17}, {"member": "a proton that strips its H", "note": "The step is H in the O vacancy + H on a nearby anion → the vacancy + H₂, in a cell of charge +2.", "HSE06": 0.22, "HISS": 0.24, "r²SCAN": 0.27}], "agreement": {"margin": 0.05, "all methods": {"on_each_member's_sign": {"agree": 2, "disagree": 0}, "on_each_pair's_order": {"agree": 0, "disagree": 0, "too_close_to_tell": 1}}, "HISS against HSE06": {"on_each_member's_sign": {"agree": 2, "disagree": 0}, "on_each_pair's_order": {"agree": 0, "disagree": 0, "too_close_to_tell": 1}, "mean_difference": 0.005, "mean_absolute_difference_as_percent_of_the_mean_size": 7.5, "mean_absolute_difference_in_changes_between_members_as_percent_of_their_mean_size": null}, "r²SCAN against HSE06": {"on_each_member's_sign": {"agree": 2, "disagree": 0}, "on_each_pair's_order": {"agree": 0, "disagree": 0, "too_close_to_tell": 1}, "mean_difference": 0.02, "mean_absolute_difference_as_percent_of_the_mean_size": 15.0, "mean_absolute_difference_in_changes_between_members_as_percent_of_their_mean_size": null}}}, {"quantity": "the reaction energy, in eV", "methods_and_checks": ["Plane-wave PAW DFT, with waves that fade out about a cutoff of 510 eV and end at 561, the one k-point (¼, ¼, ¼) and 0.01 eV of Gaussian smearing. A learned potential proposed each route, and r²SCAN and HSE06 each relaxed its ends and its elastic band, unless a member's note says otherwise. The other hybrids are single points on HSE06's path, and the other functionals on r²SCAN's. Each member has its own lowest route, so the partner atoms can differ, as well as what the series changes. A route has a start and an end. Each is this route's own local minimum, with the reactants or the products side by side, and their lowest form can lie well under it. Against 10 measured activation energies of H₂'s reaction with dangling bonds and of the H's loss, with zero-point terms, HSE06 was 0.35 eV off on average (16% of their size). That missed our marks, but beat predicting no change between like cases. The others' mean misses were: HISS 0.36 eV (17%), r²SCAN 0.39 eV (18%). At the Si and Ge of a channel, its barriers counted from H₂ in the gas were on average 0.33 eV too low (21%), and its energies to free an H atom 0.48 eV too high (18%). Some of the measured barriers count from H₂ dissolved in the oxide, which could move that first error by 0.1 eV (6%) either way. Those are all in Si, SiGe, SiC or SiO₂, and no other material's, passivant's or step's energy was checked. On amorphous Al₂O₃ on β-Ga₂O₃(-201): The Al₂O₃ has partly ordered, following the crystal, with its O in five planes, so it is no true glass, though its band edges are taken as the glass's."], "members": [{"member": "H that leaves", "note": "The step is H in the O vacancy → the vacancy + H on a nearby anion, in a cell of charge +1. In r²SCAN another route's start, with the reactants placed otherwise, lies 0.08 eV under this one's, so the barrier from there is that much higher.", "HSE06": 2.64, "HISS": 2.83, "r²SCAN": 2.85}, {"member": "a proton that strips its H", "note": "The step is H in the O vacancy + H on a nearby anion → the vacancy + H₂, in a cell of charge +2.", "HSE06": -0.06, "HISS": -0.06, "r²SCAN": -0.14}], "agreement": {"margin": 0.05, "all methods": {"on_each_member's_sign": {"agree": 2, "disagree": 0}, "on_each_pair's_order": {"agree": 1, "disagree": 0}}, "HISS against HSE06": {"on_each_member's_sign": {"agree": 2, "disagree": 0}, "on_each_pair's_order": {"agree": 1, "disagree": 0}, "mean_difference": 0.095, "mean_absolute_difference_as_percent_of_the_mean_size": 7.0, "mean_absolute_difference_in_changes_between_members_as_percent_of_their_mean_size": 7.0}, "r²SCAN against HSE06": {"on_each_member's_sign": {"agree": 2, "disagree": 0}, "on_each_pair's_order": {"agree": 1, "disagree": 0}, "mean_difference": 0.065, "mean_absolute_difference_as_percent_of_the_mean_size": 10.7, "mean_absolute_difference_in_changes_between_members_as_percent_of_their_mean_size": 10.7}}}]}